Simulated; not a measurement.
{"subject": "CdTe with In on 1.56% of the Cd sites (2.3×10²⁰ cm⁻³)", "series": ["Dopants on 1.56% of the Cd sites of CdTe (2.3×10²⁰ cm⁻³)", "In on Cd in CdTe"], "host": {"name": "CdTe", "space_group": "F-43m", "conventional_vectors_ang": {"a": [6.517, 0.0, 0.0], "b": [0.0, 6.517, 0.0], "c": [0.0, 0.0, 6.517]}, "about": "Its lattice was relaxed beforehand in our DFT code, with r²SCAN+rVV10.", "conduction_edge_at": "Γ", "valence_edge_at": "Γ"}, "cell": {"about": "One neutral dopant in a periodic cell with the undoped lattice, so the dopants form an ordered array, all of them substitutional, with no pairs, clusters or compensating defects. It doesn't show whether so much can be dissolved, or how much of it would be active in a real sample. In particular, one neutral dopant can't form a negative DX centre by taking another's electron.", "formula": "Cd63Te64In", "nearest_dopants_apart_ang": 18.4, "vectors_ang": [[0.0, 13.034, 13.034], [13.034, 0.0, 13.034], [13.034, 13.034, 0.0]]}, "structure": {"method": "r²SCAN in VASP 6.6.1 (our patched build), on a k-mesh of 3×3×3, through Γ, with our own optimiser. PBEsol first relaxed 6 starts with no symmetry in a cell of 64 atoms: the dopant on its site, with its neighbours moved out or in, with a bond broken in either of two ways, and shaken. r²SCAN then relaxed the lowest few there, each with the symmetry that it nearly had, and the best once more with no symmetry and a bond stretched. The lowest, and up to three others that might be lower at this concentration, were then relaxed in this cell. A form with less symmetry is taken only if it's lower by about 0.03 eV. In r²SCAN, a dopant whose valence differs from the replaced atom's began with a moment, and unless one is given lost it, or was lower without it. A hybrid's own relaxation, which wasn't run, might trap a carrier that this leaves free.", "site": "Cd site, beside 4 Te", "point_group": "-43m", "keeps_the_site's_symmetry": true, "dopant's_move_ang": 0.0, "bonds_ang": ["Te 2.878", "Te 2.878", "Te 2.878", "Te 2.878"], "the_replaced_atom's_bonds_ang": ["Te 2.822", "Te 2.822", "Te 2.822", "Te 2.822"], "atoms_near_the_dopant_ang": ["In 0.000 0.000 0.000", "Te 1.662 -1.662 -1.662", "Te -1.662 1.662 -1.662", "Te -1.662 -1.662 1.662", "Te 1.662 1.662 1.662"]}, "lattice_strain": {"method": "r²SCAN in VASP 6.6.1 (our patched build): the doped cell's stress, less the undoped cell's and corrected for the plane waves' cutoff and the forces left on its atoms, over the host's stiffness. This is the strain that would free the cell, to first order, averaged over the dopant's orientations. It includes the free carriers' own effect. The bands below are at the undoped lattice, and the gap's further change is the undoped host's under this strain, in r²SCAN.", "known_error": "Against measured lattices, for 17 dopants in Si, Ge, diamond, GaAs, GaSb and two oxides, the median error in the strain over the dopants' density was 0.25 Å³, or 9%, with every sign right, which passed our check. In those oxides, Nb's in SrTiO₃ was 1% too large, and Sn's in In₂O₃ 37% too small. It has no layered host.", "mean_linear_strain_percent": 0.114, "linear_strain_over_the_dopants'_density_ang3": 5.06, "gap's_further_change_eV": -0.011}, "bands": {"method": "Each method is a self-consistent run in VASP 6.6.1 (our patched build) on the structure above, with a Gaussian smearing of 0.08 eV and no spin–orbit coupling. Our own script unfolds its orbitals by projecting them on the host's Bloch states. A doped cell's band edge is where most of the weight of the host's edge state has gone, so the dopant's own states may lie in the gap beyond it. Where the dopant splits degenerate states, an edge or valley is the mean of those that fold onto one k-point of the cell. Changes are from the same cell with no dopant, and an edge's own shift is against the mean potential at the cores of the host's atoms beyond the dopant's neighbours. A share on an atom is that of the weight within all the atoms' spheres. Carriers count as free where over half of their orbital (or 35%, if that gives a whole number of them) lies on the host's few states nearest the edge, or nearly all on its nearest dozen, and the edge itself holds some. Two filled orbitals that share one such state evenly count as one. The plane waves reach 330 eV, with the PAW files Cd_GW, In_d_GW and Te_GW. The undoped host's Fermi surface for that many carriers comes from fine k-meshes of its primitive cell, in the same method, at 0 K, and gives the rigid bands' values. The unfolded band's shift and slope at 2 pairs of k-points then give the values with the dopant, and those with the same carriers in a uniform background in its place. Those points lie away from the array's Bragg planes, on HSE06's surface for the nearest of 0.5, 1, 2 or 3 carriers in the cell. An ordered array also slows an orbital just by mixing in the host's states that it folds nearby, as a random alloy wouldn't. So the slope is divided by that which the same mixture of up to 14 of the nearest would have in the rigid bands. The Fermi level and the edges keep the array's repulsion between those states, except among nearly level ones, whose mean is taken. The optical mass is ne²/ε₀ωp², with ωp unscreened, so a measured plasma edge lies lower by about √ε∞. It has no enhancement by phonons. None of these functionals has the carriers' dynamical screening, which narrows a real doped crystal's gap, and only the hybrid has part of their exchange. The absorption edge is the lowest vertical transition that the carriers don't block, whether or not it's allowed, with no excitons or band tails. The band that holds no carriers is taken to shift as its edge does.", "known_error": "The masses missed our check against measured plasma energies: for 10 pairs of host and dopant, HSE06's median error was 32%, and the meta-GGAs' 19 to 34%. In HSE06, Mo in In₂O₃ got no mass, and counts as a miss. P in Ge was within 1%, Sn in In₂O₃ about 10% too light, C in GaAs 45% too heavy, and Nb in SrTiO₃ 65% too light. Two labs' masses for Al in ZnO themselves differ by a factor of 1.8. The rise of the absorption edge, or of the Fermi level over the valence edge, missed our check: for 10 donors in oxides and GaN, HSE06's was always above the measured one, by a median of 0.24 eV, or 82%, and the meta-GGAs' by 0.23 to 0.29 eV. It had the right order in 39 of the 41 pairs of one lab's samples that differ by over 0.05 eV. The gap's narrowing by carriers missed our check: for Si in β-Ga₂O₃ and Zn in GaAs, HSE06 gave only about 12% of that inferred from measurements, and the meta-GGAs about 5%. Which of a dopant's carriers are bound, and its own levels, weren't checked against measurements, and one dopant in a cell can't be a mixture of charge states. Mo on 6.25% of In₂O₃'s In sites has no free electrons here in HSE06, though measured Mo-doped films have 2 to 5×10²⁰ cm⁻³. In our tests on F in ZnO and Al in Si, a cutoff of 620 eV with finer grids moved the meta-GGAs' change of gap, Fermi level and mass by at most 1%. For Al in 54 atoms of Si, a finer k-mesh moved HSE06's by 3%, 1% and under 1%. The array's shape matters. For 147 dopants in two shapes of cell, scaled to one concentration, r²SCAN's change of gap differed by a median of 0.012 eV (28% of it), and for one in ten by over 0.04 eV, or more than its own size. Between two shapes of cell, for 120 donors and acceptors in r²SCAN, the dopant's effect on the Fermi level differed by a median of 0.006 eV (2% of its depth), and for one in ten by over 0.04 eV (9%). Its effect on the mass differed by under 4% of the mass for nine in ten.", "r²SCAN, a meta-GGA": {"k_mesh": "3×3×3, through Γ", "spin": "It was started with a moment, and lost it.", "outcome": "Each dopant gives 1 free electron to the host's conduction band, or 2.3×10²⁰ cm⁻³.", "undoped_gap_eV": 1.208, "gap_change_eV": -0.064, "conduction_edge": {"shift_eV": -0.078, "weight_kept_percent": 92, "on_the_dopant_percent": 6.7, "split_between": [{"shift_eV": -0.079, "weight_percent": 92}, {"shift_eV": 0.502, "weight_percent": 8}]}, "valence_edge": {"shift_eV": -0.014, "weight_kept_percent": 99, "on_the_dopant_percent": 0.1}, "free_electrons": {"undoped_in_a_uniform_background": {"gap_change_eV": -0.005, "fermi_level_above_the_conduction_edge_eV": 0.779, "absorption_edge's_rise_eV": 0.828, "optical_mass_in_electron_masses": 0.273, "unscreened_plasma_energy_eV": 1.07}, "undoped_with_rigid_bands": {"fermi_level_above_the_conduction_edge_eV": 0.777, "absorption_edge's_rise_eV": 0.832, "optical_mass_in_electron_masses": 0.274, "unscreened_plasma_energy_eV": 1.07, "states_at_the_fermi_level_per_eV_cm3": 7.1e+20}, "rigid_bands'_change_with_spin_orbit_coupling": {"fermi_level's_depth_eV": 0.012, "optical_mass_percent": 1}}, "notes": ["We couldn't follow the unfolded band at the sampled k-points, where the dopant mixes strongly with it or another band crosses it, so it's given no Fermi level or mass.", "It may also have a state with a moment, as another method does. Their energies weren't compared."]}, "TASK, a meta-GGA made for band gaps": {"k_mesh": "3×3×3, through Γ", "spin": "It was started with a moment, and the array's moments are all parallel. An edge's level is the two spins' mean.", "outcome": "The dopant mixes so strongly with the host's conduction band that its electrons are neither clearly free nor clearly bound, so they are given no number, Fermi level or mass.", "moment_bohr_magnetons": {"cell": 0.93, "in_the_dopant's_sphere": 0.16, "in_its_neighbours'": 0.31}, "undoped_gap_eV": 1.981, "conduction_edge": {"note": "It isn't well defined, since the dopant spreads its weight over levels that lie well apart.", "split_in_the_majority_spin_between": [{"shift_eV": -0.231, "weight_percent": 56}, {"shift_eV": 0.211, "weight_percent": 42}]}, "valence_edge": {"shift_eV": -0.008, "weight_kept_percent": 100, "on_the_dopant_percent": 0.1, "minority_spin_over_majority_eV": 0.005}, "gap_between_the_cell's_filled_and_empty_bands_at_the_k_points_run_eV": -0.149, "notes": ["The cell's own gap is negative, as its filled and empty bands overlap."]}, "LAK, a meta-GGA made for gaps and bonding": {"k_mesh": "3×3×3, through Γ", "spin": "It was started with a moment, and the array's moments are all parallel. An edge's level is the two spins' mean.", "outcome": "The dopant mixes so strongly with the host's conduction band that its electrons are neither clearly free nor clearly bound, so they are given no number, Fermi level or mass.", "moment_bohr_magnetons": {"in_the_dopant's_sphere": 0.1, "in_its_neighbours'": 0.15}, "undoped_gap_eV": 1.41, "gap_change_eV": -0.064, "conduction_edge": {"shift_eV": -0.077, "weight_kept_percent": 87, "on_the_dopant_percent": 6.3, "split_in_the_majority_spin_between": [{"shift_eV": -0.098, "weight_percent": 87}, {"shift_eV": 0.409, "weight_percent": 12}], "minority_spin_over_majority_eV": 0.043}, "valence_edge": {"shift_eV": -0.013, "weight_kept_percent": 99, "on_the_dopant_percent": 0.1, "minority_spin_over_majority_eV": 0.002}}, "no_result": {"HSE06": "It wasn't run in this cell."}}, "run_times": ["PBEsol relaxation of a doped cell in VASP, 6 runs (64 atoms): 350 to 1,005 s each on 8 vCPUs (AMD EPYC, Intel Xeon).", "r²SCAN relaxation of a doped cell in VASP, 4 runs (64 to 128 atoms): 793 to 7,977 s each on 32 vCPUs (AMD EPYC, Intel Xeon).", "r²SCAN bands of the doped cell in VASP, 2 runs (128 atoms): 6,507 to 8,948 s each on 32 vCPUs (AMD EPYC).", "r²SCAN bands of the undoped cell in VASP (128 atoms): 3,912 s on 32 vCPUs (AMD EPYC).", "r²SCAN bands of the undoped cell with carriers in a uniform background in VASP (128 atoms): 4,687 s on 32 vCPUs (AMD EPYC).", "TASK bands of the doped cell in VASP (128 atoms): 5,963 s on 32 vCPUs (Intel Xeon).", "TASK bands of the undoped cell in VASP (128 atoms): 3,342 s on 32 vCPUs (AMD EPYC).", "LAK bands of the doped cell in VASP (128 atoms): 5,912 s on 32 vCPUs (AMD EPYC).", "LAK bands of the undoped cell in VASP (128 atoms): 12,432 s on 32 vCPUs (AMD EPYC).", "LAK bands of the undoped cell with carriers in a uniform background in VASP (128 atoms): 4,295 s on 32 vCPUs (AMD EPYC).", "r²SCAN stress of the doped cell in VASP (128 atoms): 13,448 s on 32 vCPUs (AMD EPYC).", "r²SCAN stress of the undoped cell in VASP (128 atoms): 3,482 s on 32 vCPUs (AMD EPYC)."]}